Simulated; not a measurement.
{"formula": "Mg2AlSbO6", "space_group": "R3", "property": "electronic permittivity and Born charges", "method": {"name": "HSE06 perturbation theory, with the ions held, on the structure from r²SCAN", "program": "dft", "known_error": "In our tests of HSE06 on 19 crystals without moments, the electronic permittivity was typically 2% from the measured one, and at worst 35% too low."}, "notes": ["The indices and the reflectance, at normal incidence, hold well below the gap and above the vibrations, and the polarisability is by Clausius and Mossotti's relation. A single permittivity is a mean over directions, and the single index and the reflectance follow from the mean electronic permittivity. The principal indices are listed lowest first, and the birefringence is their spread.", "Tensors have x along a and y in the plane of a and b, and a Born tensor is that of the atom at its site's listed position, with a row for each direction of the field. An element's sites are numbered in the structure's order.", "The structure's stability wasn't tested in HSE06.", "The values leave out spin–orbit coupling.", "The remaining notes are on the crystal's structure and ground state.", "The gap in r²SCAN is typically 20 to 30% too narrow, by our tests."], "values": {"electronic_permittivity": 3.31, "refractive_index": 1.82, "principal_refractive_indices": [1.816, 1.819, 1.819], "birefringence": 0.002, "reflectance_below_the_gap": 0.084, "electronic_polarisability_Å3_per_formula_unit": 10.4, "electronic_permittivity_tensor": [[3.31, 0, 0], [0, 3.31, 0], [0, 0, 3.3]], "born_charges_e": [{"site": "Mg1", "mean": 2.04, "tensor": [[2.15, -0.02, 0], [0.02, 2.15, 0], [0, 0, 1.81]]}, {"site": "Mg2", "mean": 2.09, "tensor": [[2.03, 0.16, 0], [-0.16, 2.03, 0], [0, 0, 2.2]]}, {"site": "Al", "mean": 3.37, "tensor": [[3.29, -0.49, 0], [0.49, 3.29, 0], [0, 0, 3.51]]}, {"site": "Sb", "mean": 4.5, "tensor": [[4.52, 0.2, 0], [-0.2, 4.52, 0], [0, 0, 4.47]]}, {"site": "O1", "mean": -1.99, "tensor": [[-2.17, 0.19, -0.37], [0.13, -1.8, 0.28], [-0.37, 0.34, -2.0]]}, {"site": "O2", "mean": -2.01, "tensor": [[-1.8, 0.04, 0.09], [0, -2.24, -0.47], [0.17, -0.49, -2.0]]}]}, "structure": {"cell": {"a": 5.072, "c": 13.479}, "sites": [["Mg", "3a", 0, 0, 0], ["Mg", "3a", 0, 0, 0.4996], ["Al", "3a", 0, 0, 0.2111], ["Sb", "3a", 0, 0, 0.7088], ["O", "9b", 0.0453, 0.6994, 0.2784], ["O", "9b", 0.0508, 0.3579, 0.7806]], "relaxed_in": "r²SCAN", "starting_structure": "a calculated one from the Alexandria database"}, "ground_state": {"method": "r²SCAN", "program": "dft", "energy_above_hull_meV_per_atom": 33, "magnetic_order": "none"}, "run_times": {"this_property": ["HSE06 single point (10 atoms, 3×3×3 k-mesh): 6 s on 16 vCPUs (AMD EPYC).", "HSE06 DFPT permittivity and Born charges with their ground state (10 atoms, 3×3×3 k-mesh, further k-points of its own for the field's response): 22 s on 16 vCPUs (AMD EPYC).", "Together these used 7.5 vCPU-minutes."]}}